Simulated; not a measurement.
{"formula": "La2Ir3Si", "space_group": "R-3m", "property": "Bader charges", "method": {"name": "r²SCAN, with Bader's analysis of the density", "program": "our DFT code", "known_error": "In our tests on over 100 crystals, our DFT code's and VASP's mean charges of an element differed by 0.01 e in the median, and by about 0.3 e at most, in perchlorates, where our DFT code's match a calculation with all the electrons."}, "notes": ["A Bader charge is not an oxidation state: in a salt it's usually smaller, and in an alloy it also counts how the atoms share the space.", "Our own script averages the atoms' charges, and gives any maximum of the density on a bond between two like atoms of a non-metal or metalloid to those atoms.", "Electrons between the atoms, as in an electride, count as an atom's unless the density has a maximum there.", "The values leave out spin–orbit coupling."], "values": {"mean_charges_e": {"La": 1.41, "Ir": -1.06, "Si": 0.35}, "mean_basin_volumes_Å3": {"La": 18.6, "Ir": 20.6, "Si": 13.4}}, "structure": {"cell": {"a": 5.688, "c": 12.014}, "sites": [["La", "6c", 0, 0, 0.373], ["Ir", "9d", 0.5, 0, 0.5], ["Si", "3a", 0, 0, 0]], "relaxed_in": "r²SCAN", "starting_structure": "a calculated one from the Alexandria database"}, "ground_state": {"method": "r²SCAN", "program": "our DFT code", "energy_above_hull_meV_per_atom": 109, "magnetic_order": "none"}, "run_times": {"this_property": ["Our DFT code, r²SCAN single point with Bader charges (6 atoms, 784 k-points): 23 s on 4 vCPUs (Intel Xeon)."]}}